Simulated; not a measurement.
{"formula": "Zr2Mn3Ga", "space_group": "R-3m", "property": "orbital make-up of the electronic states", "method": {"name": "r²SCAN, with Löwdin's projections of the states", "program": "our DFT code", "known_error": "In our tests on 61 crystals, our DFT code and VASP agreed within 0.05 eV on a centre and 1 point on a share nine times in ten, but another choice of orbitals often changes a share by 10 to 60% of itself, and typically moves a centre by 0.1 eV, or by 0.3 for an early metal's d and 0.7 for a metal's p."}, "notes": ["Our DFT code projects the states on free atoms' orbitals, made orthogonal by Löwdin's method, and our own script averages over energy, so counts and shares are approximate.", "A shell's centre is the mean energy of the middle 80% of its filled states, over all its element's atoms, and its marks are the means around their 10% and 90% points. Its count includes its share of the bonds, so a formally empty shell has one too.", "Energies are from the Fermi level, and states are counted down to −12 eV, or −17 for Zr 4d, Ga 4s and Ga 4p. A shell may have gaps between its marks, so its centre is a mean and needn't be a level. Weight in a distant band can pull a mark far out, and the centre too.", "Densities of states are of both spins, and are converged to about 5%, except beside narrow peaks and in dips. Those at the Fermi level are averaged over about 0.1 eV, so beside a steep edge they take in its tail.", "The rest of the states lies in shells that aren't named, such as most elements' outer s, or in no orbital, as between the atoms. Most metals' empty p shells aren't projected on, so their neighbours' counts and shares take in part of that weight.", "The remaining notes are on the crystal's structure and ground state.", "r²SCAN can give a metal moments that are too large, or that the real one lacks, and can choose the wrong order.", "r²SCAN's large moments on Mn made several metals' volumes over 5% too large in our tests."], "caution": "The crystal's structure or ground state is in some doubt; see the notes after the results.", "structure": {"cell": {"a": 5.227, "c": 12.796}, "sites": [["Zr", "6c", 0, 0, 0.3793], ["Mn", "9d", 0.5, 0, 0.5], ["Ga", "3a", 0, 0, 0]], "relaxed_in": "r²SCAN", "starting_structure": "a calculated one from the Alexandria database"}, "values": {"filled_shells": {"Zr 4d": {"electrons_per_atom": 3.2, "centre_eV": -1.54, "lower_mark_eV": -4.2, "upper_mark_eV": -0.2}, "Mn 3d": {"electrons_per_atom": 5.6, "centre_eV": -2.88, "lower_mark_eV": -4.0, "upper_mark_eV": -0.9}, "Ga 4s": {"electrons_per_atom": 1.3, "centre_eV": -7.12, "lower_mark_eV": -8.3, "upper_mark_eV": -2.7}, "Ga 4p": {"electrons_per_atom": 2.8, "centre_eV": -2.95, "lower_mark_eV": -5.1, "upper_mark_eV": -0.9}}, "states_at_the_fermi_level_per_eV_per_atom": 0.71, "mean_states_per_eV_per_atom_in_ranges_from_the_fermi_level": {"−1.5 to 0 eV": 0.91, "−0.3 to 0 eV": 0.9, "0 to 0.3 eV": 0.67, "0 to 1.5 eV": 1.0}, "shares_at_the_fermi_level_percent": {"Zr 4d": 47, "Mn 3d": 33, "Ga 4p": 4, "Ga 4s": 1, "the rest": 15}, "states_at_the_fermi_level_per_eV_per_atom_of_its_element": {"Zr 4d": 1.0, "Mn 3d": 0.47, "Ga 4s": 0.035, "Ga 4p": 0.19}}, "ground_state": {"method": "r²SCAN", "program": "our DFT code", "energy_above_hull_meV_per_atom": 23, "magnetic_order": "antiferromagnetic"}, "notes_on_the_results": {"notes": ["Within 1.5 eV of the Fermi level the density of states, per eV and atom and averaged over about 0.1 eV, is highest (1.56) at +1.00 eV. It stays above half of that from +0.58 to +1.48 eV. Within 1.5 eV of the Fermi level it is lowest (0.60) at −1.35 eV.", "The remaining notes are on the crystal's structure and ground state.", "Another structure of this formula, one built by analogy with a form of Zr₂Fe₃Ga, in space group P6_3/mmc, lies 18 meV per atom below the crystal.", "A non-collinear magnetic order, of which none was calculated, is likely to be lower.", "In its magnetic order, a distortion strains the crystal by up to 1.9% and shifts atoms by up to 0.02 Å, which is averaged out in the structure that is given."]}, "run_times": {"this_property": ["Our DFT code, r²SCAN single point with density of states (12 atoms, 256 k-points, 1,800-point k-mesh for the density of states, spin-polarised): 80 s on 16 vCPUs (Intel Xeon)."]}}